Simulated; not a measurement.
{"formula": "Ag2SbO4", "space_group": "P4_122", "property": "Mössbauer parameters", "of": {"nucleus": "121Sb"}, "method": {"name": "r²SCAN", "program": "dft", "known_error": "In our tests its isomer shifts missed 16 measured ones by 0.5 mm/s on average, and its quadrupole couplings missed 83 measured ones of various elements, three of them Sb's, by 10% in the median."}, "notes": ["The parameters are for atoms at rest. Velocities are for the γ ray of 37.13 keV. The coupling is eQVzz, for the ground level's tabulated quadrupole moment Q of −543 mb (Stone, IAEA, INDC(NDS)-0833, 2021).", "The hyperfine field rests on the calculated magnetic order, leaves out its orbital and dipolar parts, and isn't given as a value. At Sb in Pd₂MnSb it was 15% too large (Phys. Rev. C 13, OSTI 7362589).", "The isomer shift is against InSb, from the density at the nucleus by a straight line that is fitted to the measured shifts of 16 sites. In our tests that line put InSb itself at +0.47 mm/s, and not at zero. How well it ranks similar crystals hasn't been tested.", "Spin–orbit coupling is left out, which can move the gradients at and beside Sb. In our tests it moved some heavy elements' by next to nothing, and Bi's in Bi₂Se₃ by over half.", "The gradients are those of the magnetic state, whose order, uneven filling of the orbitals or slight distortion can give a site a gradient or an asymmetry that the structure's symmetry forbids.", "The remaining notes are on the crystal's structure and ground state.", "r²SCAN can choose the wrong magnetic order, or give one to a crystal that really has none."], "caution": "The crystal's structure or ground state is in some doubt; see the notes after the results.", "structure": {"cell": {"a": 6.739, "c": 8.661}, "sites": [["Ag", "4a", 0, 0.2683, 0], ["Ag", "4c", 0.2158, 0.2158, 0.375], ["Sb", "4b", 0.5, 0.2676, 0], ["O", "8d", 0.066, 0.2869, 0.7539], ["O", "8d", 0.2907, 0.487, 0.9798]], "relaxed_in": "r²SCAN", "starting_structure": "a calculated one from the Alexandria database"}, "values": {"sites": {"Sb": {"isomer_shift_mm_per_s": 7.12, "quadrupole_coupling_mm_per_s": 2.07, "Vzz_1e21_V_per_m2": -4.71, "asymmetry": 0.76, "Vzz_axis": "at 59° to its shortest bond (to O)", "contact_hyperfine_field_T": null}}}, "ground_state": {"method": "r²SCAN", "program": "dft", "energy_above_hull_meV_per_atom": 78, "magnetic_order": "antiferromagnetic"}, "notes_on_the_results": {"notes": ["At Sb the calculation gives a contact hyperfine field of zero.", "By Löwdin's projections, Sb's valence shell holds 1.03 s and 1.79 p electrons, of which the p orbital along the axis of Vzz holds 0.61 electrons, and the two across it 0.59 each on average. These counts move charge from anions to cations, so they compare only between sites with like neighbours, and to about 0.03 electron. In our tests an imbalance of under 0.2 electron followed the gradient poorly. In a few test crystals an s electron was worth about −19 mm/s of shift, and a p electron +1.", "The remaining notes are on the crystal's structure and ground state.", "The ground state's band edges weren't searched for again with spin–orbit coupling, so its gap with that may be too wide.", "Without a U, the gap in r²SCAN of a compound with moments on an open d shell can be several times too narrow."]}, "run_times": {"this_property": ["r²SCAN single point with electric field gradients (56 atoms, 108 k-points, spin-polarised): 2.1 min on 16 vCPUs (AMD EPYC).", "r²SCAN single point (56 atoms, 108 k-points, spin-polarised): 3.4 min on 16 vCPUs (AMD EPYC).", "Together these used 88 vCPU-minutes."]}}